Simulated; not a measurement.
{"formula": "CaB2N2H10", "space_group": "C2", "property": "orbital make-up of the electronic states", "method": {"name": "r²SCAN+rVV10, with Löwdin's projections of the states", "program": "our DFT code", "known_error": "In our tests on 61 crystals, our DFT code and VASP agreed within 0.05 eV on a centre and 1 point on a share nine times in ten, but another choice of orbitals often changes a share by 10 to 60% of itself, and typically moves a centre by 0.1 eV, or by 0.3 for an early metal's d and 0.7 for a metal's p."}, "notes": ["Our DFT code projects the states on free atoms' orbitals, made orthogonal by Löwdin's method, and our own script averages over energy, so counts and shares are approximate.", "A shell's centre is the mean energy of the middle 80% of its filled states, over all its element's atoms, and its marks are the means around their 10% and 90% points. Its count includes its share of the bonds, so a formally empty shell has one too.", "What a shell has below the lowest energy that is counted, as in the 2s bands of N, O and F, is left out, so its count can be short.", "Energies are from the valence-band top, and states are counted down to −12 eV. A shell may have gaps between its marks, so its centre is a mean and needn't be a level. Weight in a distant band can pull a mark far out, and the centre too.", "The shares of the highest filled and the lowest empty state are means over any states that are degenerate with them. Those within 0.3 eV can differ, since a flatter band nearby can outweigh that state.", "The rest of the states lies in shells that aren't named, such as most elements' outer s, or in no orbital, as between the atoms. Most metals' empty p shells aren't projected on, so their neighbours' counts and shares take in part of that weight.", "The empty d shell of Ca is projected on for the shares, and not for the counts.", "The d shell of Ca is wide enough to take in part of the neighbours' states, so its weight in the filled states can be too high.", "The remaining notes are on the crystal's structure and ground state.", "The gap in r²SCAN+rVV10 is typically 20 to 30% too narrow, by our tests."], "structure": {"cell": {"a": 9.037, "b": 4.201, "c": 6.316, "beta": 93.45}, "sites": [["Ca", "2a", 0, 0, 0], ["B", "4c", 0.1713, 0.5087, 0.2168], ["N", "4c", 0.1679, 0.098, 0.7147], ["H", "4c", 0.0746, 0.6628, 0.3026], ["H", "4c", 0.1356, -0.0133, 0.5767], ["H", "4c", 0.1515, 0.2281, 0.2593], ["H", "4c", 0.1474, 0.5388, 0.0211], ["H", "4c", 0.1569, 0.3338, 0.6812]], "relaxed_in": "r²SCAN+rVV10", "starting_structure": "a calculated one from the Materials Project"}, "values": {"filled_shells": {"B 2p": {"electrons_per_atom": 2.4, "centre_eV": -3.1, "lower_mark_eV": -5.3, "upper_mark_eV": -1.6}, "N 2p": {"electrons_per_atom": 4.3, "centre_eV": -3.94, "lower_mark_eV": -7.2, "upper_mark_eV": -0.5}, "H 1s": {"electrons_per_atom": 0.8, "centre_eV": -4.16, "lower_mark_eV": -7.9, "upper_mark_eV": -1.2}}, "shares_within_0.3_eV_of_the_valence_band_top_percent": {"N 2p": 62, "H 1s": 20, "B 2p": 8, "Ca 3d": 3, "the rest": 7}, "shares_within_0.3_eV_of_the_conduction_band_bottom_percent": {"Ca 3d": 57, "B 2p": 16, "H 1s": 11, "N 2p": 1, "the rest": 15}, "shares_of_the_highest_filled_state_percent": {"N 2p": 58, "H 1s": 22, "B 2p": 10, "Ca 3d": 2, "the rest": 8}, "shares_of_the_lowest_empty_state_percent": {"Ca 3d": 55, "B 2p": 16, "H 1s": 11, "N 2p": 1, "the rest": 17}}, "ground_state": {"method": "r²SCAN+rVV10", "program": "our DFT code", "energy_above_hull_meV_per_atom": 37, "magnetic_order": "none"}, "run_times": {"this_property": ["Our DFT code, r²SCAN+rVV10 single point with density of states, 2 runs (15 atoms, 196 k-points, 2,025-point k-mesh for the density of states): 23 to 25 s each on 16 vCPUs (AMD EPYC).", "Of these, the runs added for the analysis of the shells (methods run: r²SCAN+rVV10) used 6.7 vCPU-minutes.", "Of these, the runs added for the analysis of the band edges (methods run: r²SCAN+rVV10) used 6.1 vCPU-minutes.", "A calculation may also rest on runs that weren't added for it."]}}